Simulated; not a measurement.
{"formula": "SrCu8As4", "space_group": "I4/m", "property": "electric field gradients and quadrupole couplings", "method": {"name": "r²SCAN", "program": "dft", "known_error": "In our tests on 74 crystals, 83 quadrupole couplings of various elements lay typically 10% from the measured ones, and within 25% four times in five, though small ones can be far off."}, "notes": ["The gradients are for atoms at rest. Vzz is the tensor's principal value of largest size. A coupling is the size of eQVzz/h, for the isotope's tabulated quadrupole moment Q (Stone, IAEA, INDC(NDS)-0833, 2021). A site's number counts its element's sites in the structure's order."], "caution": "Some of these results are doubtful; see the notes after them.", "values": {"sites": {"Sr": {"Vzz_1e21_V_per_m2": -0.03}, "Cu1": {"Vzz_1e21_V_per_m2": 2.5, "asymmetry": 0.44, "Vzz_axis": "at right angles to c (towards a neighbouring Cu)", "isotope": "63Cu", "quadrupole_coupling_size_MHz": 13.3, "highest_NQR_line_MHz": 6.87}, "Cu2": {"Vzz_1e21_V_per_m2": 1.28, "asymmetry": 0.62, "Vzz_axis": "at right angles to c", "isotope": "63Cu", "quadrupole_coupling_size_MHz": 6.79, "highest_NQR_line_MHz": 3.61}, "As": {"Vzz_1e21_V_per_m2": -4.05, "asymmetry": 0.23, "isotope": "75As", "quadrupole_coupling_size_MHz": 30.5, "highest_NQR_line_MHz": 15.4}}}, "structure": {"cell": {"a": 10.343, "c": 3.892}, "sites": [["Sr", "2a", 0, 0, 0], ["Cu", "8h", 0.0216, 0.3741, 0], ["Cu", "8h", 0.2104, 0.6761, 0], ["As", "8h", 0.249, 0.4321, 0]], "relaxed_in": "r²SCAN", "starting_structure": "a calculated one, made by putting other elements into a structure from the Materials Project or the Crystallography Open Database and relaxing it with the learned potential PET-OMat"}, "ground_state": {"method": "r²SCAN", "program": "dft", "energy_above_hull_meV_per_atom": 0, "magnetic_order": "none"}, "notes_on_the_results": {"notes": ["By Löwdin's projections, Cu1's d orbitals hold 9.77 electrons, and dxy + dx²−y² − (dxz + dyz)/2 − dz² is −0.05, with z along the axis of Vzz; Cu2's d orbitals hold 9.76 electrons, and dxy + dx²−y² − (dxz + dyz)/2 − dz² is −0.01, with z along the axis of Vzz. These counts move charge from anions to cations, so they compare only between sites with like neighbours, and to about 0.03 electron. A positive imbalance makes Vzz more positive, but uneven p orbitals, which aren't counted, often outweigh it.", "At Sr and As, a coarser mesh of k-points may change the gradient by up to a quarter, or by 0.04 × 10²¹ V/m² where it is small.", "At Sr the asymmetry comes out as 0.00, and 87Sr's coupling and highest NQR line as 0.202 and 0.034 MHz. Only Vzz is given as a value, and it shows only that the gradient is near zero, since in a metal so small a one may be mostly the k-mesh's noise."]}, "run_times": {"this_property": ["r²SCAN single point with electric field gradients, 2 runs (13 atoms): 14 s (648 k-points) and 21 s (1,029 k-points) on 16 vCPUs (AMD EPYC).", "r²SCAN single point (13 atoms, 648 k-points): 21 s on 16 vCPUs (AMD EPYC).", "Together these used 15 vCPU-minutes."]}}